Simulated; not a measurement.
{"material": "amorphous Si₄₅Y₂₉Al₂₁Ti₅ oxynitride with 30% N", "family": "silicate, aluminate and oxynitride glasses", "design": {"Al": 21, "Mg": 0, "Sr": 0, "La": 0, "Y": 29, "Sc": 0, "Ta": 0, "Ti": 5, "nitrogen": 30}, "nominal_atomic_percent": {"Si": 17.84, "Y": 11.5, "Al": 8.33, "Ti": 1.98, "O": 42.24, "N": 18.1}, "method": "A learned potential (a NEP fitted to r²SCAN) cooled 16 melts of about 401 atoms from 3778 K at 7 K/ps in LAMMPS. Anions were kept from pairing in the melts, and any percentage of N in the name is of the anions. The densities and neighbours are the potential's, at 300 K, over the 16 that stayed amorphous. The mean coordination counts the anions around a cation, which lie within 2.4 Å of Al, 2.1 Å of Si, 2.55 Å of Ti and 3 Å of Y, or 0.1 Å more for nitrogen. The neighbours are counted in the same way. The rest are means over small cells, which the potential quenched faster. r²SCAN in the DFT code relaxed the atoms without spin, in a cell whose volume the potential had set, and HSE06 was run on the result. A gap lies between a cell's highest filled and lowest empty levels at Γ, so tail and defect states count. The formation energy is from the elements' crystals and O₂ and N₂ molecules, with no correction. The quench is many orders of magnitude faster than any real melt's, and the glass has no hydrogen or pores, so a deposited film may be denser or lighter. This composition may crystallise, unmix or lose nitrogen when it is really melted.", "check_against_measurements": {"summary": "This method's density was compared with 56 measurements on bulk silicate, aluminate and oxynitride glasses, of which 23 were new after the potential's last refit. It was 4% low on average and 11% low at worst, in the only glass with Ta, and a change between two glasses was off by 3.7% (root mean square). Only one glass had Ti, and every one with nitrogen also had Mg, Sr, Sc, Y or La. The number density is the same quantity over the known mean mass, so it has the same errors. No deposited film was compared, and nor was any gap, formation energy or coordination number.", "properties": {"density": {"bar": "met", "least_change_taken_as_resolved": "8%"}, "number density": {"bar": "met", "least_change_taken_as_resolved": "8%"}}}, "density_g_per_cm3": {"mean": 3.623, "standard_error": 0.008}, "atoms_per_nm3": {"mean": 78.706, "standard_error": 0.178}, "mean_coordination": {"mean": 4.853, "standard_error": 0.009}, "formation_energy_ev_per_atom": {"mean": -2.635, "standard_error": 0.01}, "r2scan_gap_ev": {"mean": 2.817, "standard_error": 0.175}, "hse06_gap_ev": {"mean": 3.945, "standard_error": 0.16}, "each_glass_density_g_per_cm3": [3.564, 3.62, 3.623, 3.66, 3.618, 3.616, 3.686, 3.627, 3.602, 3.596, 3.674, 3.607, 3.586, 3.605, 3.625, 3.657], "neighbours": {"Al": {"O": {"number": 2.97, "distance_angstrom": 1.812}, "N": {"number": 1.247, "distance_angstrom": 1.891}}, "Si": {"O": {"number": 2.189, "distance_angstrom": 1.655}, "N": {"number": 1.817, "distance_angstrom": 1.723}}, "Ti": {"O": {"number": 2.819, "distance_angstrom": 1.968}, "N": {"number": 2.047, "distance_angstrom": 2.007}}, "Y": {"O": {"number": 5.096, "distance_angstrom": 2.381}, "N": {"number": 1.532, "distance_angstrom": 2.514}}}, "small_cells": {"asked": 6, "relaxed": 6, "with_hse06": 6, "whose_relaxation_ended_early": 0, "with_crystalline_order": 0}, "run_times": ["a learned potential's quench at 7 K/ps in LAMMPS, 4 melts to a run, 4 runs (401 atoms): 4,812 to 4,849 s each on 4 vCPUs (AMD EPYC).", "a learned potential's quench of 6 small cells in LAMMPS (78 atoms): 243 s on 4 vCPUs (Intel Xeon).", "r²SCAN relaxation, 6 runs (78 to 81 atoms): 16 to 114 s each on 16 vCPUs (AMD EPYC, Intel Xeon).", "r²SCAN single point, 6 runs (78 to 81 atoms): 5 to 28 s each on 16 vCPUs (AMD EPYC, Intel Xeon).", "HSE06 single point, 6 runs (78 to 81 atoms): 13 to 29 s each on 16 vCPUs (AMD EPYC, Intel Xeon)."]}